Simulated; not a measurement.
{"material": "amorphous Co₅₃Hf₁₈Ni₁₇Fe₁₂", "nominal_atomic_percent": {"Co": 53.0, "Fe": 12.0, "Hf": 18.0, "Ni": 17.0}, "how_its_cells_were_made": "The learned potential PET-OMat-S 1.0 cooled 4 melts of about 100 atoms (starting temperature 1700 to 1900 K) at 15 to 41 K/ps, with its pressure corrected to DFT's, to 45% of their starting temperature, and then to 300 K in a few ps. VASP, in r²SCAN at one k-point, with collinear spin from a ferromagnetic start, then relaxed each glass's atoms and volume at 0 K. So fast a quench leaves more disorder than a real glass has, and the composition may really crystallise or unmix.", "cell": "Number 4 of 4. One cell's values scatter about the glass's.", "atoms_in_the_cell": {"Co": 54, "Fe": 12, "Hf": 18, "Ni": 17}, "structure": {"method": "A learned potential's quench, relaxed in r²SCAN by VASP.", "cubic_cell_side_angstrom": 10.868, "positions_angstrom": {"Co": [[0.33, 5.3, 4.21], [10.19, 10.0, 2.71], [8.27, 0.23, 10.32], [8.5, 9.45, 8.26], [1.88, 10.6, 7.21], [10.48, 1.34, 3.99], [6.72, 3.37, 4.87], [0.39, 4.72, 8.03], [0.35, 3.23, 5.55], [1.98, 7.21, 4.38], [3.62, 2.84, 9.76], [2.36, 9.38, 9.2], [0.25, 4.45, 1.23], [3.16, 2.58, 3.03], [5.18, 3.32, 0.79], [4.56, 2.1, 4.88], [6.42, 3.16, 9.71], [3.79, 7.66, 10.69], [0.1, 1.07, 6.32], [1.18, 10.07, 4.82], [2.41, 5.33, 2.86], [9.45, 4.66, 6.16], [3.68, 8.64, 5.04], [1.44, 9.19, 2.63], [8.68, 8.26, 2.85], [3.84, 0.04, 5.75], [0.21, 8.58, 8.98], [2.31, 6.07, 0.65], [4.26, 5.16, 10.11], [1.0, 5.94, 6.25], [6.95, 9.32, 10.06], [7.33, 1.97, 0.98], [7.86, 7.99, 5.82], [5.14, 4.73, 6.05], [5.66, 4.82, 8.28], [4.21, 6.38, 4.18], [1.39, 0.73, 2.43], [6.86, 1.25, 5.91], [1.4, 2.6, 8.54], [4.76, 4.14, 3.49], [7.25, 7.73, 0.85], [9.99, 2.81, 7.7], [8.95, 2.32, 5.5], [1.8, 4.44, 9.96], [2.66, 1.92, 6.88], [0.92, 10.52, 0.42], [3.81, 8.73, 7.42], [2.99, 3.92, 1.14], [4.79, 9.39, 9.52], [6.73, 0.67, 8.54], [7.57, 3.14, 7.3], [8.48, 2.26, 9.51], [3.14, 9.85, 0.63], [1.54, 8.3, 6.6]], "Fe": [[1.38, 2.36, 0.36], [3.2, 7.8, 2.28], [8.68, 0.76, 7.36], [6.52, 5.64, 4.28], [5.6, 1.85, 2.66], [7.39, 5.68, 6.57], [8.98, 6.43, 4.54], [8.56, 3.9, 0.62], [0.03, 6.28, 10.1], [0.96, 3.15, 3.04], [2.01, 1.42, 4.74], [2.51, 0.75, 9.78]], "Hf": [[9.62, 8.99, 0.25], [9.87, 7.16, 7.23], [6.09, 8.29, 3.75], [9.21, 3.94, 3.39], [7.37, 10.41, 1.94], [10.71, 0.45, 9.1], [0.13, 6.91, 2.23], [5.89, 7.18, 8.79], [8.77, 10.33, 4.9], [2.31, 6.75, 8.72], [8.56, 4.89, 8.91], [9.87, 1.44, 1.31], [6.13, 9.77, 6.79], [5.07, 2.44, 7.46], [3.8, 10.54, 3.06], [2.72, 4.16, 5.3], [5.07, 6.0, 1.62], [5.34, 0.78, 10.64]], "Ni": [[9.09, 6.19, 0.59], [7.9, 1.64, 3.42], [10.59, 8.13, 4.69], [5.54, 7.26, 6.14], [5.29, 9.0, 1.19], [3.18, 4.42, 7.85], [3.35, 6.51, 6.42], [8.47, 7.37, 9.47], [3.42, 1.45, 1.1], [1.39, 8.18, 0.28], [6.87, 3.9, 2.39], [6.07, 10.85, 4.22], [4.11, 0.24, 8.15], [7.75, 6.08, 2.43], [10.44, 9.7, 6.82], [10.46, 3.38, 10.03], [6.77, 5.45, 10.72]]}}, "density": {"method": "The volume that VASP's r²SCAN gave after the learned potential's quench.", "known_error": "Against 31 measured amorphous metals it was 3% high on average, and its root-mean-square error in a change was 9%.", "g_per_cm3": 10.4}}